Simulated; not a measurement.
{"material": "amorphous InTaO₄ on GaN", "family": "amorphous insulators on GaN and silicon carbide", "design": {"channel": "GaN", "host": "In", "guest": "Ta", "share": 0.5, "nitrogen": 0}, "what": "one cell of amorphous InTaO₄", "formula": "In18Ta18O72", "method": "Quenched from the melt with the learned potential PET-MAD, which also gave the vibrations, and relaxed with its cell in r²SCAN (our DFT code). The gap with vibrations is from one snapshot, so its difference from the gap at rest is noisy. A gap is at Γ. It passes over one filled level for every 20 anions, and up to as many empty ones that are spread over fewer than ten atoms. The optical permittivity is from r²SCAN in VASP.", "check_against_measurements": {"summary": "Barriers for holes were compared with 18 photoemission values from three groups, mostly of simple oxides on GaN. A change of insulator within one group's values was 0.63 eV off, against 1.03 eV for predicting no change, but among the metal oxides alone it was hardly better than predicting no change. Barriers for electrons failed the same check (1.6 eV off, no better than no change), and oxynitrides, the interface's own dipole and the other properties are unchecked.", "properties": {"barrier for holes": {"bar": "missed, with an error in a change of 0.63 eV, where 0.5 was allowed and predicting no change gives 1.03", "least_change_taken_as_resolved": "0.65 eV"}}, "failed": {"barrier for electrons": "an error in a change of 1.63 eV, against a bar of 0.50 and 1.60 for predicting no change"}}, "known_limit": "Against 12 measured cases on GaN and SiC, ten of this method's conduction edges were within about 0.8 eV, as often high as low. MgO's was about 3 eV too low, and that of an oxide of Al and Ti 1.5 eV too high. So a change in the barrier for electrons between insulators was no better than predicting none.", "caveats": ["By our own rule, a cell is partly crystallised if its cations' strongest Bragg peak is over half a perfect crystal's. Glassy ones have 0.15 to 0.4 of it, and some lie between.", "The hybrid's gaps of these glasses can miss those of real films by about 2 eV either way. Silica's is 9.9 eV against a measured 8.9 (Afanas'ev and Stesmans, 2000), and MgO's barriers on GaN are 2.3 eV for holes and 0.1 for electrons, against a measured 1.2 and 2.8 (Supardan and colleagues, 2019)."], "quench_ps": 14.1, "partly_crystallised": false, "density_g_cm3": 7.01, "optical_permittivity_zz": 3.964, "gap_ev": {"r2scan": 2.981, "hse06": 4.015, "dielectric_dependent_pbe0": 4.781, "dielectric_dependent_pbe0_with_vibrations": 4.646}, "cations": {"In": {"anions_around": 5.167, "median_bond_angstrom": 2.143}, "Ta": {"anions_around": 5.722, "median_bond_angstrom": 1.972}}, "largest_force_left_ev_angstrom": 0.032, "structure_from_learned_potential": {"lattice_angstrom": [[11.49, 0.0, 0.0], [0.0, 11.49, 0.0], [0.0, 0.0, 11.49]], "sites_fractional": [["Ta", 0.232, 0.8348, 0.3053], ["In", 0.091, 0.1546, 0.9063], ["Ta", 0.9923, 0.129, 0.4603], ["O", 0.7648, 0.4093, 0.3258], ["In", 0.9894, 0.3001, 0.6996], ["O", 0.6236, 0.8724, 0.7631], ["In", 0.4564, 0.7725, 0.1646], ["O", 0.6825, 0.5503, 0.1352], ["O", 0.5046, 0.4945, 0.9602], ["O", 0.6348, 0.2743, 0.5243], ["O", 0.619, 0.3017, 0.1863], ["Ta", 0.365, 0.4732, 0.0516], ["O", 0.8963, 0.0841, 0.62], ["O", 0.3392, 0.6979, 0.7498], ["O", 0.2592, 0.9938, 0.3436], ["O", 0.036, 0.3746, 0.2958], ["O", 0.2213, 0.0468, 0.8439], ["O", 0.8624, 0.6443, 0.3081], ["In", 0.8302, 0.6557, 0.1253], ["Ta", 0.5893, 0.7299, 0.464], ["In", 0.7008, 0.4426, 0.5638], ["In", 0.9782, 0.8512, 0.9187], ["O", 0.2725, 0.5273, 0.9218], ["O", 0.4348, 0.6543, 0.5017], ["Ta", 0.0638, 0.402, 0.1144], ["O", 0.0338, 0.2785, 0.52], ["O", 0.8312, 0.8391, 0.1815], ["In", 0.938, 0.5453, 0.8621], ["Ta", 0.334, 0.1145, 0.2558], ["O", 0.9538, 0.7681, 0.5394], ["O", 0.3271, 0.6857, 0.2845], ["O", 0.0459, 0.5591, 0.4332], ["O", 0.1486, 0.653, 0.629], ["O", 0.3009, 0.2628, 0.2958], ["O", 0.6561, 0.0427, 0.5253], ["Ta", 0.9867, 0.921, 0.6131], ["O", 0.103, 0.0494, 0.5698], ["Ta", 0.3978, 0.5577, 0.3747], ["O", 0.8147, 0.9344, 0.9662], ["Ta", 0.5803, 0.9761, 0.391], ["Ta", 0.2603, 0.7919, 0.6312], ["O", 0.3841, 0.6538, 0.0511], ["O", 0.6702, 0.0314, 0.2649], ["O", 0.4402, 0.1463, 0.6579], ["O", 0.8588, 0.5044, 0.5089], ["Ta", 0.6159, 0.4589, 0.25], ["Ta", 0.7475, 0.1645, 0.5995], ["O", 0.0474, 0.4556, 0.9664], ["O", 0.4674, 0.1081, 0.16], ["O", 0.2813, 0.2497, 0.5335], ["O", 0.451, 0.0871, 0.9303], ["Ta", 0.0028, 0.6019, 0.5912], ["O", 0.941, 0.9625, 0.4461], ["O", 0.8326, 0.1802, 0.425], ["O", 0.9025, 0.6927, 0.967], ["O", 0.2712, 0.4833, 0.4255], ["O", 0.657, 0.6512, 0.86], ["O", 0.2168, 0.4504, 0.1386], ["O", 0.398, 0.3106, 0.0366], ["O", 0.4663, 0.0978, 0.3895], ["O", 0.4968, 0.8514, 0.3197], ["In", 0.8936, 0.8154, 0.3566], ["O", 0.6004, 0.4549, 0.7116], ["O", 0.2339, 0.0961, 0.1229], ["In", 0.7498, 0.7509, 0.7227], ["Ta", 0.6352, 0.4761, 0.8651], ["In", 0.7501, 0.203, 0.2662], ["O", 0.5181, 0.4292, 0.4067], ["O", 0.6126, 0.3013, 0.9192], ["O", 0.146, 0.758, 0.9177], ["O", 0.71, 0.8348, 0.4058], ["O", 0.9267, 0.2085, 0.8518], ["O", 0.0583, 0.9896, 0.002], ["In", 0.2989, 0.9824, 0.9893], ["Ta", 0.5186, 0.1939, 0.0239], ["In", 0.2578, 0.122, 0.6744], ["O", 0.1463, 0.2443, 0.7594], ["O", 0.0167, 0.4767, 0.7033], ["O", 0.5272, 0.8696, 0.532], ["O", 0.3913, 0.8342, 0.929], ["O", 0.2437, 0.8012, 0.4692], ["O", 0.0759, 0.8267, 0.2786], ["O", 0.122, 0.8636, 0.6877], ["O", 0.4475, 0.49, 0.2052], ["O", 0.9328, 0.5009, 0.1638], ["O", 0.0536, 0.2426, 0.0723], ["In", 0.0441, 0.0763, 0.1572], ["In", 0.1771, 0.3334, 0.413], ["In", 0.5223, 0.9931, 0.678], ["Ta", 0.9199, 0.4925, 0.3464], ["O", 0.0707, 0.1377, 0.3216], ["O", 0.5827, 0.6242, 0.331], ["O", 0.6062, 0.854, 0.081], ["O", 0.811, 0.3099, 0.6559], ["O", 0.7925, 0.444, 0.8935], ["O", 0.3427, 0.9277, 0.6664], ["In", 0.5668, 0.8002, 0.9132], ["In", 0.7582, 0.1972, 0.8861], ["O", 0.8603, 0.0864, 0.1684], ["O", 0.3025, 0.8737, 0.1515], ["In", 0.4565, 0.2526, 0.5063], ["O", 0.8895, 0.6463, 0.7186], ["Ta", 0.7474, 0.964, 0.1052], ["Ta", 0.2898, 0.6918, 0.906], ["O", 0.675, 0.6546, 0.5785], ["O", 0.6751, 0.1113, 0.0311], ["O", 0.898, 0.883, 0.7479], ["O", 0.6806, 0.1184, 0.7407]]}, "structure_after_r2scan": {"lattice_angstrom": [[11.381, 0.037, -0.107], [0.037, 11.555, 0.041], [-0.107, 0.041, 11.665]], "sites_fractional": [["Ta", 0.2299, 0.8348, 0.3048], ["In", 0.087, 0.1564, 0.909], ["Ta", 0.9817, 0.1257, 0.4661], ["O", 0.7922, 0.3914, 0.3062], ["In", 0.9832, 0.298, 0.6982], ["O", 0.6201, 0.8663, 0.7644], ["In", 0.4623, 0.7755, 0.1735], ["O", 0.7029, 0.5596, 0.1404], ["O", 0.5214, 0.5005, 0.9711], ["O", 0.6155, 0.2819, 0.5313], ["O", 0.6318, 0.3048, 0.174], ["Ta", 0.3738, 0.4807, 0.0473], ["O", 0.8849, 0.0809, 0.6209], ["O", 0.3357, 0.6995, 0.7512], ["O", 0.2461, 0.9947, 0.3385], ["O", 0.0441, 0.3677, 0.2894], ["O", 0.2074, 0.0358, 0.8462], ["O", 0.8749, 0.6422, 0.3121], ["In", 0.8515, 0.6627, 0.1272], ["Ta", 0.5873, 0.7342, 0.4618], ["In", 0.6945, 0.4508, 0.5567], ["In", 0.9777, 0.8559, 0.9179], ["O", 0.28, 0.5327, 0.9201], ["O", 0.4461, 0.6439, 0.498], ["Ta", 0.0786, 0.4025, 0.117], ["O", 0.0258, 0.2746, 0.5195], ["O", 0.833, 0.8407, 0.1835], ["In", 0.9468, 0.5468, 0.8646], ["Ta", 0.3315, 0.1159, 0.2632], ["O", 0.9499, 0.7599, 0.5404], ["O", 0.3144, 0.6757, 0.2914], ["O", 0.0637, 0.5181, 0.4476], ["O", 0.1491, 0.6467, 0.6184], ["O", 0.2699, 0.253, 0.2975], ["O", 0.6335, 0.048, 0.5314], ["Ta", 0.9776, 0.9154, 0.6144], ["O", 0.0927, 0.0428, 0.5753], ["Ta", 0.4124, 0.5617, 0.3619], ["O", 0.8095, 0.932, 0.9674], ["Ta", 0.5774, 0.9831, 0.3849], ["Ta", 0.2555, 0.7875, 0.6283], ["O", 0.3903, 0.6588, 0.054], ["O", 0.6681, 0.0379, 0.2623], ["O", 0.4311, 0.1374, 0.6773], ["O", 0.8595, 0.5068, 0.4997], ["Ta", 0.6339, 0.4557, 0.2366], ["Ta", 0.7363, 0.1674, 0.5981], ["O", 0.0557, 0.4563, 0.9707], ["O", 0.465, 0.1347, 0.1662], ["O", 0.2671, 0.2369, 0.5409], ["O", 0.4356, 0.0882, 0.9413], ["Ta", 0.9999, 0.5925, 0.5905], ["O", 0.9276, 0.9571, 0.4539], ["O", 0.8172, 0.1729, 0.4305], ["O", 0.9124, 0.6954, 0.9665], ["O", 0.3237, 0.4482, 0.423], ["O", 0.6619, 0.6508, 0.8625], ["O", 0.2312, 0.4556, 0.1398], ["O", 0.3976, 0.3202, 0.0243], ["O", 0.46, 0.11, 0.3923], ["O", 0.4637, 0.8959, 0.3079], ["In", 0.891, 0.8146, 0.3585], ["O", 0.609, 0.4646, 0.712], ["O", 0.2364, 0.0884, 0.1251], ["In", 0.7478, 0.7436, 0.7251], ["Ta", 0.642, 0.4717, 0.8659], ["In", 0.761, 0.2024, 0.2616], ["O", 0.5885, 0.4794, 0.3959], ["O", 0.6128, 0.3011, 0.9149], ["O", 0.15, 0.7649, 0.9193], ["O", 0.6996, 0.8461, 0.3956], ["O", 0.9205, 0.208, 0.8498], ["O", 0.0526, 0.9924, 0.0051], ["In", 0.2896, 0.9756, 0.993], ["Ta", 0.5119, 0.196, 0.0236], ["In", 0.2466, 0.1109, 0.6829], ["O", 0.1413, 0.2407, 0.7616], ["O", 0.0195, 0.473, 0.7052], ["O", 0.5206, 0.8665, 0.5238], ["O", 0.3951, 0.8376, 0.9263], ["O", 0.25, 0.8003, 0.4682], ["O", 0.0718, 0.8236, 0.2841], ["O", 0.1158, 0.8533, 0.6844], ["O", 0.4641, 0.4854, 0.2069], ["O", 0.959, 0.5145, 0.1681], ["O", 0.0607, 0.2438, 0.0725], ["In", 0.048, 0.0787, 0.1584], ["In", 0.1746, 0.3448, 0.4273], ["In", 0.5174, 0.9838, 0.676], ["Ta", 0.9302, 0.4867, 0.3431], ["O", 0.0443, 0.1262, 0.3245], ["O", 0.555, 0.6767, 0.3046], ["O", 0.6044, 0.8588, 0.0834], ["O", 0.8054, 0.3124, 0.6442], ["O", 0.7999, 0.4477, 0.8967], ["O", 0.3359, 0.9246, 0.6629], ["In", 0.5729, 0.7973, 0.9185], ["In", 0.7527, 0.1848, 0.887], ["O", 0.8595, 0.0878, 0.1601], ["O", 0.2921, 0.859, 0.1492], ["In", 0.443, 0.2363, 0.5288], ["O", 0.8913, 0.6395, 0.7192], ["Ta", 0.7462, 0.9647, 0.105], ["Ta", 0.2945, 0.699, 0.9071], ["O", 0.6841, 0.6615, 0.5708], ["O", 0.667, 0.1067, 0.0275], ["O", 0.8924, 0.8778, 0.7486], ["O", 0.6768, 0.1183, 0.7386]]}, "run_times": ["r²SCAN and HSE06 on the channel's crystal in our DFT code (4 atoms): 11 s on 16 vCPUs (Intel Xeon).", "melt, quench and vibrations of the glass with PET-MAD, 6 runs (108 atoms): 1,815 to 2,124 s each on 4 vCPUs (AMD EPYC).", "r²SCAN relaxation of the glass in our DFT code, 6 runs (108 atoms): 241 to 476 s each on 16 vCPUs (AMD EPYC).", "levels of the glass in our DFT code, once with HSE06 and twice with dielectric-dependent PBE0, 6 runs (108 atoms): 308 to 527 s each on 16 vCPUs (AMD EPYC, Intel Xeon).", "melt and quench of the insulator on the channel with PET-MAD, 10 runs (285 atoms): 1,039 to 3,995 s each on 16 vCPUs (AMD EPYC).", "r²SCAN relaxation of the stack in our DFT code, 10 runs (375 atoms): 354 to 911 s each on 16 vCPUs (AMD EPYC, Intel Xeon)."]}